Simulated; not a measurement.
{"formula": "Te", "space_group": "Pm-3m", "property": "relaxed structure and formation energy", "method": {"name": "r²SCAN+rVV10", "program": "dft", "known_error": "On elements in our tests, it missed measured volumes by 1.5% on average. Its competing phases and elements may have used one too. Put on one zero, their energies agreed within 0.13 meV per atom in nine of ten, but about one magnetic run in fifty ended in another state."}, "notes": ["A learned potential took the relaxation's first steps, and DFT finished it. No distortion of lower symmetry was looked for, except any that an order of spins or orbitals brings, so the crystal may be unstable against one.", "The values with spin–orbit coupling rest on a further run, with no atom moved. All the others leave it out.", "The hull is built from a list of measured and predicted phases of these elements, in the same method. Most of those were relaxed by a learned potential and then loosely by DFT, which in a few left the potential's cell as it was.", "The states at the Fermi level are averaged over about 0.1 eV.", "The formation energy is relative to trigonal Te.", "The relaxed crystal is itself among the listed phases, one from the Materials Project."], "structure": {"cell": {"a": 3.172}, "sites": [["Te", "1a", 0, 0, 0]], "relaxed_in": "r²SCAN+rVV10", "before_relaxation": {"source": "a calculated one from the Alexandria database", "space_group": "Pm-3m", "cell": {"a": 3.199}, "sites": [["Te", "1a", 0, 0, 0]]}}, "values": {"formation_energy_eV_per_atom": 0.065, "energy_above_hull_meV_per_atom": 67, "cohesive_energy_eV_per_atom": 2.44, "band_gap_eV": 0.0, "states_at_fermi_level_per_eV_per_atom": 0.54, "unenhanced_sommerfeld_coefficient_mJ_per_K2_per_mol_of_atoms": 1.27, "density_g_per_cm3": 6.64, "volume_Å3_per_atom": 31.91, "magnetic_order": "none", "formation_energy_with_spin_orbit_eV_per_atom": 0.061, "band_gap_with_spin_orbit_eV": 0.0, "states_at_fermi_level_with_spin_orbit_per_eV_per_atom": 0.54, "dimensions_of_bonding": 3, "is_polar": false, "nearest_neighbours_Å": {"Te–Te": 3.17}, "neighbours": {"Te": "6 Te at 3.17 Å"}}, "measured": ["Measured on Te (P3221): band gap 0.33 eV.", "Measured on Te (hexagonal, P3121): band gap 0.34 eV.", "Measured on Te (P3121): cohesive energy 2 eV per atom.", "Measured on Te (P3121): cohesive energy 197 kJ/mol (atomisation energy).", "Measured on Te (P3121): cohesive energy 2.039 eV per atom (standard enthalpy of atomisation).", "Measured on Te (hexagonal-rhombohedral, P3121): density 6.24 g/cm³ (293 K).", "Measured on Te (hexagonal-rhombohedral, metallic, P3121): density 6.24 g/cm³.", "Measured on Te (hexagonal (trigonal symmetry), P3121): density 6.24 g/cm³ (298 K).", "Measured on Te (amorphous): formation enthalpy 2.7 kcal/mol (298 K).", "Measured on Te (amorphous): formation enthalpy 2.7 kcal/mol (298 K, relative to crystalline Te).", "Measured on Te (P3121): volume 34.00 Å³/atom (diffraction).", "Measured on Te (P3121): volume 33.99 Å³/atom (diffraction)."], "notes_on_the_results": {"notes": ["The crystal lies 67 meV per atom above another structure of this formula, a measured one (COD 9008580) in space group P3_221, whose strongest bonds, judged by their lengths, form chains. That structure has a formation energy of −0.002 eV per atom and 34.4 Å³ per atom, and is listed with 3 atoms in its primitive cell. On its own mesh of k-points, that structure's gap is 0.7 eV in r²SCAN+rVV10 (a full calculation, which looks between those k-points, may find it up to 1 eV narrower, or closed).", "No moments survive from a start with parallel spins."]}, "run_times": {"relaxation_and_ground_state": ["The learned potential PET-MAD, first guess at the structure, which DFT may not use (1 atom): 15 s on 4 vCPUs (AMD EPYC).", "r²SCAN+rVV10 single point (1 atom, 256 k-points, spin-polarised): 7 s on 4 vCPUs (AMD EPYC).", "r²SCAN+rVV10 relaxation, 2 runs (1 atom): 7 s (2,916 k-points, 5 steps) and 10 s (6,912 k-points, 4 steps) on 4 vCPUs (AMD EPYC).", "r²SCAN+rVV10 single point with band energies (1 atom, 1,372 k-points, bands at 231 k-points): 6 s on 4 vCPUs (AMD EPYC).", "r²SCAN+rVV10 single point with density of states (1 atom, 4,394 k-points): 9 s on 4 vCPUs (Intel Xeon).", "r²SCAN+rVV10+SOC single point with density of states (1 atom, 4,394 k-points): 15 s on 4 vCPUs (Intel Xeon).", "Together these used 4.6 vCPU-minutes."]}}